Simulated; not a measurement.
{"formula": "CuHg(SeO3)2", "space_group": "P2_1/c", "property": "orbital make-up of the electronic states", "method": {"name": "r²SCAN+U (U = 3 eV on Cu), with Löwdin's projections of the states", "program": "our DFT code", "known_error": "In our tests on eleven compounds of Cr to Ni, VASP's U, which acts on other orbitals than our DFT code's, gave the d states 1 to 9 points more of the valence edge, in one made the lowest empty state another band's, and moved the d states' centre up by up to 0.4 eV and the anion's p down by up to 0.6 in the five where those were compared, while another choice of orbitals often changes a share by 10 to 60% of itself."}, "notes": ["Our DFT code projects the states on free atoms' orbitals, made orthogonal by Löwdin's method, and our own script averages over energy, so counts and shares are approximate.", "A shell's centre is the mean energy of the middle 80% of its filled states, over all its element's atoms, and its marks are the means around their 10% and 90% points. Its count includes its share of the bonds, so a formally empty shell has one too.", "What a shell has below the lowest energy that is counted, as in the 2s bands of N, O and F, is left out, so its count can be short.", "Energies are from the valence-band top, and states are counted down to −12 eV, or −17 for Hg 5d. A shell may have gaps between its marks, so its centre is a mean and needn't be a level. Weight in a distant band can pull a mark far out, and the centre too.", "The U lowers the filled states of the shell that it acts on and raises the empty ones, so these figures depend on its size.", "The shares of the highest filled and the lowest empty state are means over any states that are degenerate with them. Those within 0.3 eV can differ, since a flatter band nearby can outweigh that state.", "The rest of the states lies in shells that aren't named, such as most elements' outer s, or in no orbital, as between the atoms. Most metals' empty p shells aren't projected on, so their neighbours' counts and shares take in part of that weight.", "These states are calculated without spin–orbit coupling, which would split Hg 5d and Se 4p.", "The remaining notes are on the crystal's structure and ground state.", "In our tests on ten oxides and oxychlorides of divalent Cu, the gap in r²SCAN with a U missed measured ones by 0.4 eV on average, and was from 1.0 too narrow to 0.4 too wide.", "r²SCAN+U can choose the wrong magnetic order, or give one to a crystal that really has none."], "caution": "The crystal's structure or ground state is in some doubt; see the notes after the results.", "structure": {"cell": {"a": 7.588, "b": 10.456, "c": 7.494, "beta": 94.76}, "sites": [["Cu", "4e", 0.1825, 0.0825, 0.4784], ["Hg", "4e", 0.24, 0.0574, 0.0105], ["Se", "4e", 0.0674, 0.7187, 0.7458], ["Se", "4e", 0.4498, 0.6053, 0.1883], ["O", "4e", 0.0386, 0.6201, 0.9218], ["O", "4e", 0.0463, 0.6134, 0.5692], ["O", "4e", 0.1352, 0.2093, 0.284], ["O", "4e", 0.2906, 0.0107, 0.7042], ["O", "4e", 0.3672, 0.0131, 0.3415], ["O", "4e", 0.493, 0.6369, 0.4105]], "relaxed_in": "r²SCAN+U (U = 3 eV on Cu)", "starting_structure": "a measured one from the Crystallography Open Database"}, "values": {"filled_shells": {"Cu 3d": {"electrons_per_atom": 9.2, "centre_eV": -3.17, "lower_mark_eV": -5.4, "upper_mark_eV": -1.3}, "Hg 5d": {"electrons_per_atom": 9.9, "centre_eV": -4.72, "lower_mark_eV": -6.0, "upper_mark_eV": -2.6}, "Se 4p": {"electrons_per_atom": 2.1, "centre_eV": -4.77, "lower_mark_eV": -6.7, "upper_mark_eV": -1.3}, "O 2p": {"electrons_per_atom": 4.9, "centre_eV": -2.85, "lower_mark_eV": -6.5, "upper_mark_eV": -0.5}}, "shares_within_0.3_eV_of_the_valence_band_top_percent": {"O 2p": 74, "Cu 3d": 9, "Se 4p": 5, "Hg 5d": 5, "the rest": 7}, "shares_within_0.3_eV_of_the_conduction_band_bottom_percent": {"Cu 3d": 64, "O 2p": 26, "Se 4p": 3, "the rest": 7}, "shares_of_the_highest_filled_state_percent": {"O 2p": 74, "Se 4p": 7, "Hg 5d": 6, "Cu 3d": 3, "the rest": 11}, "shares_of_the_lowest_empty_state_percent": {"Cu 3d": 63, "O 2p": 25, "Se 4p": 2, "Hg 5d": 1, "the rest": 10}}, "ground_state": {"method": "r²SCAN+U", "program": "our DFT code", "energy_above_hull_meV_per_atom": 0, "magnetic_order": "antiferromagnetic"}, "notes_on_the_results": {"notes": ["The remaining notes are on the crystal's structure and ground state.", "The electrons with a U may settle in several states, and this is the lowest that a search found in this cell."]}, "run_times": {"this_property": ["Our DFT code, r²SCAN+U single point with density of states (80 atoms, 36 k-points, 192-point k-mesh for the density of states, spin-polarised): 15 min on 16 vCPUs (AMD EPYC)."]}}